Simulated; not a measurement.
{"formula": "WMo3Se8", "space_group": "P-6m2", "property": "Pockels effect", "method": {"name": "r²SCAN perturbation theory for χ⁽²⁾, the Raman tensors and the Born charges, and r²SCAN+rVV10 finite displacements for the vibrations at Γ, in a clamped cell at 0 K and at low optical frequency", "program": "The DFT code, with our own scripts for combining those by Veithen, Gonze and Ghosez's formula", "known_error": "In our tests on three crystals whose gaps in r²SCAN are under 1.5 eV, CdSe's r was 0.9 times the measured one, GaAs's 1.4 times, and CuCl's had the wrong sign."}, "notes": ["r is in Voigt's notation, with x along a and z along c. Symmetry gives the entries that aren't listed, and all change sign in the inverted crystal.", "Each largest value is over all polarisations of the light and directions of the field. The field's sense, which isn't given, is the one that makes r positive, and its parts' signs follow that.", "A field E changes the refractive index n by −n³rE/2.", "The values leave out spin–orbit coupling."], "caution": "The crystal's structure or ground state is in some doubt; see the notes after the results.", "structure": {"cell": {"a": 3.304, "c": 26.215}, "sites": [["W", "1a", 0, 0, 0], ["Mo", "1b", 0, 0, 0.5], ["Mo", "2h", "1/3", "2/3", 0.2502], ["Se", "2g", 0, 0, 0.187], ["Se", "2g", 0, 0, 0.3135], ["Se", "2h", "1/3", "2/3", 0.0635], ["Se", "2h", "1/3", "2/3", 0.4368]], "relaxed_in": "r²SCAN+rVV10", "starting_structure": "an ordered model of a disordered alloy, made by putting other elements into a structure from the Materials Project or the Crystallography Open Database and relaxing it with the learned potential PET-OMat"}, "values": {"largest_r_pm_per_V": 0.09, "largest_n3r_pm_per_V": 5.46, "largest_n3r_over_the_permittivity_along_the_field_pm_per_V": 0.35, "of_the_largest_r": {"light_polarised": "along a", "field": "at θ = 90° from z and φ = 90° from x", "electrons_part_pm_per_V": 0.1, "ions_part_pm_per_V": -0.01, "clamped_permittivity_along_the_field": 15.9, "vibrations_that_give_most": [{"frequency_cm-1": 287, "part_pm_per_V": -0.04, "kinetic_energy": "62% on Mo and 38% on Se"}, {"frequency_cm-1": 247, "part_pm_per_V": 0.02, "kinetic_energy": "54% on Se and 46% on W"}, {"frequency_cm-1": 287, "part_pm_per_V": 0.01, "kinetic_energy": "62% on Mo and 38% on Se"}]}, "of_the_largest_n3r_over_the_permittivity": {"light_polarised": "along a", "field": "at θ = 59° from z and φ = 90° from x", "refractive_index": 3.946, "r_pm_per_V": 0.08, "electrons_part_pm_per_V": 0.08, "ions_part_pm_per_V": -0.01, "clamped_permittivity_along_the_field": 13.4, "vibrations_that_give_most": [{"frequency_cm-1": 287, "part_pm_per_V": -0.03, "kinetic_energy": "62% on Mo and 38% on Se"}, {"frequency_cm-1": 247, "part_pm_per_V": 0.02, "kinetic_energy": "54% on Se and 46% on W"}]}, "r_pm_per_V": {"r22": 0.09}, "electrons_parts_pm_per_V": {"r22": 0.1}, "ions_parts_pm_per_V": {"r22": -0.01}, "refractive_indices_for_light_polarised": {"across c": 3.946, "along c": 2.579}}, "ground_state": {"method": "r²SCAN+rVV10", "program": "dft", "energy_above_hull_meV_per_atom": 0, "magnetic_order": "none"}, "notes_on_the_results": {"notes": ["The electrons' response keeps r²SCAN's own gap, which is about 1.2 eV on its k-mesh, though a mesh can miss the band edges. The cell is clamped, as above its acoustic resonances, so the part that a piezoelectric strain adds is left out.", "The product n³r is largest for about the same light and field as r.", "The remaining notes are on the crystal's structure and ground state.", "At its size, the gap in r²SCAN+rVV10 is typically 20 to 40% too narrow, by our tests, and can be under half the real one."]}, "run_times": {"this_property": ["r²SCAN DFPT Raman tensors and χ⁽²⁾ with their ground state (12 atoms, 49 k-points, 392-point k-mesh for the density and further k-points of its own for the field's response): 4.3 min on 16 vCPUs (AMD EPYC).", "r²SCAN+rVV10 finite-difference Γ-point phonons with their ground state (12 atoms, 200 k-points): 2.4 min on 16 vCPUs (AMD EPYC).", "r²SCAN DFPT permittivity and Born charges with their ground state (12 atoms, 200 k-points, further k-points of its own for the field's response): 38 s on 16 vCPUs (AMD EPYC).", "Together these used 1.9 vCPU-hours."]}}